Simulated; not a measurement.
{"material": "amorphous SiO₂/largely crystalline HfO₂ with an oxide layer of 75% Ho and 25% Ba", "family": "dipole layers between amorphous silica and largely crystalline hafnia", "design": {"dopant": "Ba", "codopant": "Ho", "share": 75}, "added_cations_1e14_per_cm2": {"Ba": 1.81, "Ho": 5.44}, "method": "Learned potentials made this structure. NEP89 quenched the two films, and PET-MAD relaxed them, and then, with every mass set to 25 u, melted the middle of the stack at 5000 K, held it at 3200 K for 4.5 ps, cooled it to 1400 K in 9 ps and then to 100 K, and relaxed it. r²SCAN in our DFT code at 500 eV (PAW, Γ point, dipole correction) then relaxed it for up to 12 steps, towards 0.12 eV/Å. Atoms tagged 0 stayed where the potentials put them, and those tagged 2 moved as one body. The undoped stacks' and crystalline oxides' values were calculated beforehand in our DFT code, with the same PAW files. A threshold shift is the vacuum step of a blank, which is the same stack with a layer of HfO₂, less this stack's. The learned potential is poor for open 4f shells, so it melted Y in place of Ho, and only the DFT relaxation tells the two apart. There Ho is trivalent, with its 4f electrons held in the core, so their levels are left out of the gap.", "check_against_measurements": "This method missed its check: for six elements, differences between mean shifts were 0.32 V off, where 0.25 was allowed and predicting no change gives 0.44. That supports a large change's direction, and not its size. The other quantities are unchecked. No measured shift was compared for Ba. No measured shift was compared for Ho.", "limits": "There is no silicon channel, gate metal or fixed charge, and the layer was put at the interface by hand. The potentials have no explicit long-range electrostatics. PET-MAD's energies favour large dipoles more than r²SCAN's do, so it probably exaggerates differences between layers. The slab's free faces can set its gap. The melt's height is fixed by an assumed volume for each oxide, which the added thickness mostly repeats.", "note": "This is one small glass. Its step scatters from glass to glass by 0.6 to 1.2 V, depending on the layer, so only the mean of many is a prediction. A state's shares are as our DFT code divides it among the atoms, and another division would give other shares.", "caution": "Some of these results are doubtful; see the notes after them.", "zero_of_the_shifts": "The blank only adds HfO₂ to HfO₂, which should shift nothing, yet its vacuum step lies 0.26 ± 0.05 V from that of the stack with no layer, for an unknown cause. So the zero of these shifts is unsure by about that much, and those from the blank were mostly more negative than the measured ones.", "threshold_shift_of_all_cells_V": {"mean": -0.553, "standard_error": 0.078, "cells": 128, "mean_from_the_stack_with_no_layer": -0.289}, "r2SCAN": {"vacuum_step_hafnia_less_silica_eV": -0.903, "slab_gap_eV": 4.168, "highest_filled_state_shares": {"O": 0.95, "Si": 0.02, "Hf": 0.01, "Ho": 0.02, "Ba": 0.0}, "lowest_empty_state_shares": {"O": 0.39, "Si": 0.0, "Hf": 0.6, "Ho": 0.0, "Ba": 0.0}, "threshold_shift_V": -0.686, "largest_force_left_eV_per_angstrom": 0.09, "dopants": {"Ba": {"effective_coordination_number": 6.59, "oxygen_bond_angstrom": 2.737, "share_of_its_oxygens_on_Si": 0.8, "share_of_its_oxygens_on_Hf": 0.2}, "Ho": {"effective_coordination_number": 5.06, "oxygen_bond_angstrom": 2.255, "share_of_its_oxygens_on_Si": 0.52, "share_of_its_oxygens_on_Hf": 0.48}}, "Si_O_Si_bridges": 40, "oxygens_on_one_Si": 15, "O_O_bonds": 0}, "structure_from_the_learned_potentials": {"cell_angstrom": [10.5, 10.5, 29.0], "elements": "O Si O O Si O O O O O O O Si Si O O Si Si O O Si O O O O O O Si Si O Si Si O Si Si Si O Si O O O Si Si O O O O O Si Si O O Si Si O O O O O O Si O O O O Si O O O O Si O O O O Hf O O Hf O O O O O O O Hf O O O O O O Hf O O O O Hf O O O Hf Hf O O Hf Hf O O O O O O O O Hf O Hf O Hf Hf O Hf O Hf O Hf O Hf Hf O Hf O O Hf O Hf Hf O O Hf O Hf Ho O Ba O O O O O O O O Ho Ho Ba O Ho O Ho Ho", "tags": "1110101000100111000001001001111110110001010111110001001000010100101100101222221122111122212121221122121111222111111212221222212121112121222112111111111111111111111", "positions_angstrom": [[2.067, 7.882, 10.148], [2.165, 0.162, 12.452], [10.288, 2.046, 10.656], [10.174, 3.996, 5.214], [7.389, 3.805, 12.924], [6.128, 1.006, 5.691], [5.418, 1.325, 10.061], [4.032, 7.667, 8.315], [0.287, 7.834, 7.529], [8.171, 8.088, 7.879], [5.904, 10.234, 12.153], [9.475, 1.37, 5.605], [5.433, 10.312, 6.586], [3.084, 4.35, 9.477], [9.975, 8.604, 9.849], [8.89, 0.394, 12.103], [9.619, 8.668, 8.279], [2.504, 10.096, 6.847], [2.319, 4.42, 5.592], [2.261, 8.677, 6.045], [0.765, 8.012, 5.985], [6.876, 6.826, 9.985], [1.303, 0.606, 6.474], [10.314, 9.224, 5.374], [7.729, 9.214, 13.901], [5.412, 8.695, 6.268], [7.575, 3.194, 5.515], [2.382, 5.73, 15.542], [4.791, 0.239, 11.102], [3.693, 5.368, 10.438], [6.242, 9.072, 13.248], [8.777, 1.604, 11.084], [10.275, 4.449, 9.826], [4.936, 7.294, 7.011], [7.075, 6.549, 11.603], [0.584, 3.433, 10.818], [6.409, 2.52, 7.818], [6.594, 1.3, 8.879], [6.242, 6.45, 7.458], [2.035, 3.262, 9.961], [8.523, 5.543, 8.437], [0.732, 8.597, 10.878], [10.264, 0.127, 6.258], [7.991, 1.252, 9.659], [0.783, 4.009, 12.291], [3.503, 0.905, 11.852], [3.246, 4.356, 15.5], [5.246, 9.085, 14.51], [9.132, 2.937, 5.922], [0.816, 5.0, 5.846], [6.099, 10.469, 8.068], [1.264, 10.098, 11.194], [6.217, 2.586, 6.192], [9.75, 4.507, 8.311], [0.445, 7.905, 12.298], [9.269, 3.171, 7.526], [0.504, 5.069, 7.444], [4.152, 6.164, 6.134], [0.719, 6.55, 5.281], [4.246, 9.35, 10.383], [3.755, 4.588, 6.365], [6.067, 7.597, 12.451], [2.544, 9.824, 8.439], [3.454, 4.271, 7.928], [1.186, 1.133, 13.281], [7.463, 6.754, 8.45], [8.515, 4.419, 13.953], [8.017, 2.907, 11.717], [3.888, 0.28, 6.445], [4.923, 3.544, 5.866], [3.245, 8.669, 9.315], [9.679, 10.195, 7.721], [1.206, 10.299, 18.821], [2.848, 2.388, 21.767], [0.122, 2.38, 21.961], [4.252, 7.63, 22.257], [2.88, 0.631, 23.718], [8.132, 0.632, 23.718], [0.172, 4.018, 17.701], [4.489, 5.879, 18.265], [0.116, 5.876, 21.966], [8.126, 4.131, 23.732], [8.918, 2.834, 17.776], [6.468, 9.701, 18.827], [4.006, 9.38, 17.901], [0.243, 3.268, 15.875], [9.499, 4.127, 22.257], [2.876, 4.128, 23.727], [0.441, 0.625, 23.776], [3.788, 0.644, 19.996], [2.839, 5.874, 21.769], [1.739, 7.494, 19.046], [8.089, 5.874, 21.771], [8.435, 5.882, 19.646], [8.099, 2.39, 21.771], [0.123, 9.375, 21.958], [6.379, 0.78, 16.538], [4.1, 7.694, 20.146], [1.59, 2.379, 23.349], [8.129, 7.628, 23.722], [7.001, 4.442, 19.539], [5.687, 7.634, 23.786], [5.445, 7.788, 18.435], [0.666, 0.559, 16.952], [1.677, 4.414, 19.178], [9.472, 4.095, 20.143], [4.252, 4.131, 22.256], [6.841, 2.382, 23.354], [5.368, 9.379, 21.965], [8.573, 6.74, 12.024], [8.956, 0.629, 20.024], [6.344, 7.655, 16.727], [9.451, 7.629, 20.199], [3.996, 2.43, 18.047], [6.467, 2.995, 13.966], [0.437, 7.628, 23.781], [5.411, 3.966, 18.453], [5.692, 0.631, 23.779], [9.504, 7.626, 22.254], [5.685, 4.131, 23.785], [8.298, 9.211, 19.598], [4.258, 0.633, 22.253], [2.877, 7.627, 23.724], [6.836, 5.88, 23.357], [5.373, 2.383, 21.964], [8.205, 2.524, 19.612], [5.365, 5.882, 21.97], [2.637, 9.288, 19.556], [2.846, 9.378, 21.768], [2.877, 5.959, 19.605], [10.49, 7.522, 16.994], [6.323, 2.053, 19.13], [1.589, 9.375, 23.349], [1.068, 2.218, 18.285], [8.098, 9.378, 21.769], [2.645, 2.506, 19.529], [0.435, 4.126, 23.783], [9.509, 0.627, 22.251], [6.839, 9.379, 23.351], [9.07, 8.866, 17.763], [6.554, 5.074, 12.197], [1.585, 5.875, 23.353], [1.17, 9.063, 16.449], [5.205, 0.697, 18.181], [3.226, 9.331, 15.494], [9.678, 7.478, 15.225], [5.704, 5.696, 15.111], [4.014, 4.058, 20.138], [9.442, 0.384, 15.672], [3.318, 7.057, 15.435], [9.504, 5.807, 17.946], [2.579, 9.415, 13.401], [1.293, 5.807, 16.781], [6.377, 3.922, 16.762], [7.03, 7.354, 19.53], [9.87, 9.854, 13.62], [7.532, 9.386, 16.109], [3.167, 6.912, 12.47], [2.226, 0.946, 15.869], [1.715, 3.0, 14.407], [1.532, 5.618, 14.158], [7.715, 2.537, 15.777], [9.976, 6.015, 13.449]]}, "structure_after_r2SCAN": {"cell_angstrom": [10.5, 10.5, 29.0], "elements": "O Si O O Si O O O O O O O Si Si O O Si Si O O Si O O O O O O Si Si O Si Si O Si Si Si O Si O O O Si Si O O O O O Si Si O O Si Si O O O O O O Si O O O O Si O O O O Si O O O O Hf O O Hf O O O O O O O Hf O O O O O O Hf O O O O Hf O O O Hf Hf O O Hf Hf O O O O O O O O Hf O Hf O Hf Hf O Hf O Hf O Hf O Hf Hf O Hf O O Hf O Hf Hf O O Hf O Hf Ho O Ba O O O O O O O O Ho Ho Ba O Ho O Ho Ho", "tags": "1110101000100111000001001001111110110001010111110001001000010100101100101222221122111122212121221122121111222111111212221222212121112121222112111111111111111111111", "positions_angstrom": [[2.092, 7.824, 10.081], [2.25, 0.106, 12.33], [10.363, 1.902, 10.4], [10.174, 3.996, 5.214], [7.536, 3.752, 12.69], [6.128, 1.006, 5.691], [5.433, 1.366, 10.048], [4.032, 7.667, 8.315], [0.287, 7.834, 7.529], [8.171, 8.088, 7.879], [5.983, 10.205, 12.047], [9.475, 1.37, 5.605], [5.433, 10.312, 6.586], [3.163, 4.221, 9.48], [9.987, 8.586, 9.843], [8.97, 0.438, 12.042], [9.619, 8.668, 8.279], [2.504, 10.096, 6.847], [2.319, 4.42, 5.592], [2.261, 8.677, 6.045], [0.765, 8.012, 5.985], [6.855, 6.852, 9.954], [1.303, 0.606, 6.474], [10.314, 9.224, 5.374], [7.89, 9.152, 13.711], [5.412, 8.695, 6.268], [7.575, 3.194, 5.515], [2.56, 5.662, 15.219], [4.834, 0.245, 11.061], [3.813, 5.167, 10.483], [6.376, 9.06, 13.14], [8.863, 1.555, 10.934], [10.325, 4.392, 9.804], [4.936, 7.294, 7.011], [7.162, 6.521, 11.528], [0.638, 3.277, 10.678], [6.409, 2.52, 7.818], [6.594, 1.3, 8.879], [6.242, 6.45, 7.458], [2.088, 3.13, 9.854], [8.523, 5.543, 8.437], [0.78, 8.555, 10.817], [10.264, 0.127, 6.258], [8.009, 1.143, 9.585], [0.855, 3.755, 12.175], [3.548, 0.949, 11.78], [3.44, 4.302, 15.161], [5.44, 9.132, 14.435], [9.132, 2.937, 5.922], [0.816, 5.0, 5.846], [6.099, 10.469, 8.068], [1.335, 10.058, 11.078], [6.217, 2.586, 6.192], [9.75, 4.507, 8.311], [0.507, 7.897, 12.246], [9.269, 3.171, 7.526], [0.504, 5.069, 7.444], [4.152, 6.164, 6.134], [0.719, 6.55, 5.281], [4.262, 9.36, 10.353], [3.755, 4.588, 6.365], [6.177, 7.561, 12.402], [2.544, 9.824, 8.439], [3.454, 4.271, 7.928], [1.236, 0.994, 13.196], [7.463, 6.754, 8.45], [8.633, 4.368, 13.75], [8.196, 2.964, 11.433], [3.888, 0.28, 6.445], [4.923, 3.544, 5.866], [3.254, 8.675, 9.295], [9.679, 10.195, 7.721], [1.443, 10.233, 18.446], [3.087, 2.328, 21.355], [0.361, 2.32, 21.55], [4.491, 7.57, 21.845], [3.119, 0.572, 23.306], [8.371, 0.572, 23.306], [0.367, 3.97, 17.384], [4.722, 5.81, 17.847], [0.355, 5.817, 21.554], [8.365, 4.071, 23.321], [9.127, 2.766, 17.401], [6.726, 9.635, 18.307], [4.236, 9.309, 17.517], [0.467, 3.187, 15.565], [9.738, 4.067, 21.845], [3.115, 4.069, 23.316], [0.68, 0.565, 23.365], [4.026, 0.582, 19.596], [3.078, 5.814, 21.358], [1.976, 7.444, 18.605], [8.328, 5.815, 21.36], [8.62, 5.825, 19.258], [8.338, 2.331, 21.36], [0.362, 9.315, 21.546], [6.599, 0.793, 16.169], [4.318, 7.625, 19.74], [1.829, 2.32, 22.938], [8.368, 7.568, 23.311], [7.216, 4.366, 19.166], [5.926, 7.575, 23.375], [5.678, 7.721, 18.041], [0.869, 0.552, 16.622], [1.906, 4.354, 18.813], [9.703, 4.042, 19.722], [4.491, 4.071, 21.845], [7.08, 2.323, 22.942], [5.608, 9.319, 21.553], [8.679, 6.664, 11.878], [9.173, 0.567, 19.624], [6.631, 7.521, 16.389], [9.677, 7.564, 19.787], [4.209, 2.382, 17.649], [6.661, 2.828, 13.652], [0.676, 7.568, 23.37], [5.639, 3.891, 18.063], [5.931, 0.571, 23.368], [9.743, 7.566, 21.842], [5.924, 4.071, 23.374], [8.5, 9.15, 19.22], [4.497, 0.573, 21.841], [3.116, 7.568, 23.312], [7.075, 5.82, 22.945], [5.612, 2.324, 21.552], [8.412, 2.459, 19.216], [5.604, 5.823, 21.559], [2.881, 9.235, 19.168], [3.086, 9.318, 21.357], [3.111, 5.899, 19.182], [10.718, 7.479, 16.723], [6.526, 1.976, 18.759], [1.828, 9.315, 22.937], [1.261, 2.164, 17.969], [8.338, 9.318, 21.358], [2.879, 2.452, 19.145], [0.674, 4.067, 23.371], [9.748, 0.567, 21.84], [7.078, 9.32, 22.939], [9.288, 8.821, 17.416], [6.642, 5.033, 12.056], [1.824, 5.815, 22.942], [1.292, 9.049, 16.057], [5.415, 0.662, 17.76], [3.374, 9.29, 15.257], [9.873, 7.386, 14.978], [5.878, 5.605, 14.822], [4.241, 4.01, 19.736], [9.572, 0.379, 15.413], [3.464, 7.011, 15.104], [9.692, 5.75, 17.57], [2.793, 9.346, 13.168], [1.503, 5.735, 16.472], [6.631, 3.841, 16.406], [7.225, 7.32, 19.199], [9.998, 9.823, 13.48], [7.691, 9.378, 15.89], [3.36, 6.906, 12.306], [2.488, 0.871, 15.63], [1.888, 2.973, 14.072], [1.69, 5.526, 13.846], [7.97, 2.449, 15.41], [10.101, 5.978, 13.306]]}, "notes_on_the_results": {"known_limit": "Where our DFT code holds a lanthanide's 4f shell in the core, it uses pslibrary's PAW files with an added f projector. That projector was set by agreement with VASP, so a repeat in VASP isn't wholly independent. "}, "run_times": ["melt and quench of 2 cells with the learned potential PET-MAD, 64 runs (163 atoms): 2,783 to 5,676 s each on 4 vCPUs (AMD EPYC, Intel Xeon).", "r²SCAN relaxation in our DFT code, 128 runs (163 atoms): 131 to 1,271 s each on 16 vCPUs (AMD EPYC, Intel Xeon).", "HSE06 single point in our DFT code, 4 runs (163 atoms): 660 to 1,453 s each on 16 vCPUs (Intel Xeon)."]}